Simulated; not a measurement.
{"material": "amorphous Al₀.₆B₀.₄O₀.₉₁N₀.₃₉ on Ge", "family": "amorphous insulators on silicon, germanium and other cubic channels", "design": {"channel": "Ge", "host": "Al", "guest": "B", "share": 0.4, "nitrogen": 0.3}, "what": "one periodic stack of amorphous Al₀.₆B₀.₄O₀.₉₁N₀.₃₉ and Ge(001), with two interfaces", "formula": "Al43B29Ge88N32O76", "method": "A stack is periodic, with two abrupt interfaces on Ge(001), and has no native oxide, interlayer, hydrogen or fixed charge. The insulator has just enough extra anions to take the electrons of the faces' cut bonds. The insulator was melted and quenched between the faces by the learned potential PET-MAD, with every mass set to 25 u, under restraints that keep the channel whole, its back bonds free of anions, the anions apart and the film unpolarised. Then r²SCAN relaxed it for up to about eight steps at one k-point, with the channel's inner planes held, and lined up the two sides by the potentials at their atoms. The insulator's edges are medians over 6 cells of the glass alone, which PET-MAD quenched and r²SCAN relaxed. They are from PBE0 with 1/ε∞ of exact exchange, in one snapshot of PET-MAD's zero-point and 300 K vibrations. The channel's edges are HSE06's at r²SCAN's lattice, with the valence edge raised as spin–orbit coupling raises r²SCAN's. The code is our DFT code, but for the channel's lattice and spin–orbit shift and the glass's ε∞, which are VASP's.", "check_against_measurements": {"summary": "This method failed its check, against internal photoemission from one group on 12 channels and photoemission from seven groups on silicon. Between channels, a change in the insulator's conduction edge over the channel's valence edge was 0.68 eV off (root mean square), where 0.5 was allowed and predicting no change gives 0.70. A change of insulator was 0.69 eV off for electrons, against 0.64, and 0.87 for holes, against 0.92. Without silica, both were about twice as far off as predicting no change. Against internal photoemission, the conduction edges of insulators other than silica lay 0.5 eV too low on silicon, on average, and 0.5 eV too high on germanium. Barriers for holes were 0.7 eV too high on average, and Al₂O₃'s and HfO₂'s on silicon 0.9 to 2.3 eV too high. Nine of the alloy channels weren't compared, SiGe among them. The channel's gap, which the barrier for electrons subtracts, is unchecked, as are the density, the permittivity and the bonds.", "properties": {}}, "caveats": ["The potential feels no long-range field, and it sets where the ions near the interface end up, and so the interface's dipole. Melting eight pairs again in r²SCAN moved their mean barriers by up to 0.7 eV, and the standard errors leave that out.", "A stack has a gap if r²SCAN gives it over 0.3 eV at its one k-point. The others are averaged in, and the mean is unsound if they are the majority.", "By our own rule, a cell is partly crystallised if its cations' strongest Bragg peak is over half a perfect crystal's. Glassy ones have 0.15 to 0.4 of it, and some lie between.", "The hybrid's gaps of these glasses can miss those of real films by about 2 eV either way. Silica's is 9.9 eV against a measured 8.9 (Afanas'ev and Stesmans, 2000)."], "against_photoemission": "This very pair wasn't compared. In the check's Al₂O₃ on Ge, the insulator's conduction edge over the channel's valence edge is 0.58 eV above one group's measured value, and the barrier for holes is 0.48 eV above what follows from that group's gap of the insulator. Nitrogen moves the valence edge, and this design may miss by another amount.", "this_stack": {"electron_barrier_ev": null, "hole_barrier_ev": null, "r2scan_gap_at_one_k_point_ev": 0.018}, "mean_of_all_stacks": {"electron_barrier_ev": null, "hole_barrier_ev": null, "percent_with_a_gap": 0.0}, "partly_crystallised": false, "strongest_bragg_peak_of_the_cations": 0.123, "mean_atom_of_the_channel_faces": {"bonds_to_insulator_anions": 1.75, "bonds_to_insulator_cations": 0.125, "bonds_along_the_face": 0.125, "share_with_under_four_bonds": 0.188}, "largest_force_left_ev_angstrom": 0.104, "quench_ps": 14.1, "structure_from_learned_potential": {"lattice_angstrom": [[11.361, 0.0, 0.0], [0.0, 11.361, 0.0], [0.0, 0.0, 34.481]], "sites_fractional": [["Ge", 0.0025, 0.0717, 0.444], ["Ge", 0.233, 0.2594, 0.4164], ["Ge", 0.0037, 0.515, 0.4068], ["Ge", 0.1908, 0.7138, 0.4078], ["Ge", 0.5348, 0.0491, 0.4121], ["Ge", 0.8306, 0.2936, 0.4109], ["Ge", 0.5042, 0.5143, 0.4168], ["Ge", 0.7198, 0.7185, 0.4048], ["Ge", 0.1312, 0.3864, 0.3683], ["Ge", 0.3659, 0.1257, 0.3748], ["Ge", 0.096, 0.8993, 0.3786], ["Ge", 0.3742, 0.6314, 0.3729], ["Ge", 0.6174, 0.3317, 0.3886], ["Ge", 0.9131, 0.122, 0.3715], ["Ge", 0.632, 0.8911, 0.3727], ["Ge", 0.8687, 0.622, 0.3646], ["Ge", 0.0102, 0.2557, 0.3277], ["Ge", 0.2427, 0.9935, 0.3329], ["Ge", 0.0022, 0.7574, 0.3308], ["Ge", 0.2588, 0.5068, 0.3289], ["Ge", 0.4966, 0.2497, 0.3325], ["Ge", 0.7632, 0.0101, 0.331], ["Ge", 0.5025, 0.7575, 0.3315], ["Ge", 0.7341, 0.4844, 0.3313], ["Ge", 0.125, 0.125, 0.2883], ["Ge", 0.375, 0.375, 0.2883], ["Ge", 0.125, 0.625, 0.2883], ["Ge", 0.375, 0.875, 0.2883], ["Ge", 0.625, 0.125, 0.2883], ["Ge", 0.875, 0.375, 0.2883], ["Ge", 0.625, 0.625, 0.2883], ["Ge", 0.875, 0.875, 0.2883], ["Ge", 0.0, 0.0, 0.2471], ["Ge", 0.25, 0.25, 0.2471], ["Ge", 0.0, 0.5, 0.2471], ["Ge", 0.25, 0.75, 0.2471], ["Ge", 0.5, 0.0, 0.2471], ["Ge", 0.75, 0.25, 0.2471], ["Ge", 0.5, 0.5, 0.2471], ["Ge", 0.75, 0.75, 0.2471], ["Ge", 0.125, 0.375, 0.2059], ["Ge", 0.375, 0.125, 0.2059], ["Ge", 0.125, 0.875, 0.2059], ["Ge", 0.375, 0.625, 0.2059], ["Ge", 0.625, 0.375, 0.2059], ["Ge", 0.875, 0.125, 0.2059], ["Ge", 0.625, 0.875, 0.2059], ["Ge", 0.875, 0.625, 0.2059], ["Ge", 0.0, 0.25, 0.1647], ["Ge", 0.25, 0.0, 0.1647], ["Ge", 0.0, 0.75, 0.1647], ["Ge", 0.25, 0.5, 0.1647], ["Ge", 0.5, 0.25, 0.1647], ["Ge", 0.75, 0.0, 0.1647], ["Ge", 0.5, 0.75, 0.1647], ["Ge", 0.75, 0.5, 0.1647], ["Ge", 0.125, 0.125, 0.1236], ["Ge", 0.375, 0.375, 0.1236], ["Ge", 0.125, 0.625, 0.1236], ["Ge", 0.375, 0.875, 0.1236], ["Ge", 0.625, 0.125, 0.1236], ["Ge", 0.875, 0.375, 0.1236], ["Ge", 0.625, 0.625, 0.1236], ["Ge", 0.875, 0.875, 0.1236], ["Ge", 0.0054, 0.998, 0.0843], ["Ge", 0.2572, 0.2496, 0.0791], ["Ge", 0.0004, 0.499, 0.0804], ["Ge", 0.2449, 0.7521, 0.0852], ["Ge", 0.5028, 0.0002, 0.0839], ["Ge", 0.7473, 0.258, 0.0828], ["Ge", 0.4979, 0.4994, 0.0813], ["Ge", 0.7446, 0.7518, 0.0838], ["Ge", 0.1337, 0.3783, 0.0379], ["Ge", 0.3945, 0.1211, 0.0383], ["Ge", 0.1337, 0.8811, 0.0426], ["Ge", 0.3652, 0.6281, 0.0454], ["Ge", 0.6261, 0.3823, 0.0384], ["Ge", 0.8854, 0.1317, 0.0484], ["Ge", 0.6135, 0.8663, 0.0429], ["Ge", 0.8694, 0.6352, 0.0435], ["Ge", 0.0235, 0.2253, 0.0028], ["Ge", 0.3028, 0.9538, 0.0047], ["Ge", 0.0074, 0.7494, 0.0046], ["Ge", 0.2274, 0.542, 0.9987], ["Ge", 0.5587, 0.2161, 0.9957], ["Ge", 0.7598, 0.9945, 0.0142], ["Ge", 0.4456, 0.7824, 0.0057], ["Ge", 0.7509, 0.5177, 0.9989], ["B", 0.7675, 0.0648, 0.9495], ["B", 0.6795, 0.3677, 0.6023], ["O", 0.4087, 0.2411, 0.8284], ["O", 0.6836, 0.8497, 0.6077], ["N", 0.0103, 0.2773, 0.7847], ["N", 0.5236, 0.9588, 0.5292], ["N", 0.7501, 0.6283, 0.6472], ["N", 0.4179, 0.6265, 0.8957], ["N", 0.2086, 0.8915, 0.8004], ["O", 0.5222, 0.4515, 0.7507], ["Al", 0.393, 0.4629, 0.778], ["O", 0.786, 0.1044, 0.7722], ["O", 0.0977, 0.5795, 0.677], ["Al", 0.7402, 0.4714, 0.6668], ["Al", 0.9919, 0.182, 0.538], ["B", 0.807, 0.9961, 0.5136], ["O", 0.742, 0.2326, 0.8481], ["O", 0.9144, 0.4112, 0.4329], ["Al", 0.1257, 0.3994, 0.7588], ["B", 0.7235, 0.2039, 0.7651], ["O", 0.9036, 0.9157, 0.9045], ["B", 0.2321, 0.7547, 0.5598], ["Al", 0.3234, 0.943, 0.7654], ["Al", 0.62, 0.3611, 0.5216], ["O", 0.1322, 0.1135, 0.9927], ["Al", 0.6226, 0.715, 0.6272], ["Al", 0.2397, 0.838, 0.7014], ["O", 0.2676, 0.0026, 0.9573], ["Al", 0.9147, 0.2948, 0.7418], ["Al", 0.4559, 0.2601, 0.5679], ["O", 0.5843, 0.7256, 0.515], ["O", 0.0268, 0.0517, 0.7791], ["O", 0.1628, 0.1778, 0.7462], ["B", 0.3994, 0.6907, 0.7521], ["Al", 0.8545, 0.591, 0.6081], ["Al", 0.8222, 0.7558, 0.765], ["N", 0.4629, 0.7198, 0.9577], ["O", 0.1415, 0.8077, 0.6579], ["B", 0.7382, 0.6317, 0.8366], ["N", 0.5321, 0.6574, 0.5853], ["O", 0.4755, 0.1988, 0.6928], ["N", 0.3802, 0.8109, 0.7379], ["Al", 0.5922, 0.9789, 0.603], ["Al", 0.0431, 0.6444, 0.7229], ["B", 0.0853, 0.1656, 0.7802], ["O", 0.5991, 0.1927, 0.7691], ["O", 0.4419, 0.4478, 0.8302], ["Al", 0.3186, 0.8561, 0.6185], ["Al", 0.5203, 0.5498, 0.8617], ["O", 0.1371, 0.418, 0.8474], ["N", 0.9046, 0.2586, 0.5765], ["N", 0.8343, 0.1258, 0.5176], ["Al", 0.0379, 0.4287, 0.6718], ["Al", 0.8826, 0.0136, 0.7972], ["B", 0.2063, 0.6003, 0.7847], ["B", 0.9624, 0.1135, 0.6848], ["O", 0.2095, 0.9631, 0.606], ["B", 0.5708, 0.5455, 0.7348], ["O", 0.4197, 0.302, 0.6141], ["O", 0.7058, 0.9774, 0.4899], ["O", 0.6008, 0.4563, 0.8945], ["N", 0.8245, 0.9641, 0.9671], ["Al", 0.512, 0.1391, 0.81], ["Al", 0.4925, 0.3865, 0.9245], ["O", 0.819, 0.3698, 0.92], ["O", 0.6468, 0.5138, 0.5173], ["O", 0.4672, 0.3237, 0.52], ["N", 0.8697, 0.907, 0.5325], ["Al", 0.8174, 0.8498, 0.5792], ["Al", 0.2919, 0.2114, 0.7864], ["N", 0.7808, 0.4503, 0.5889], ["O", 0.9929, 0.2583, 0.8769], ["Al", 0.7343, 0.6903, 0.6969], ["N", 0.2681, 0.5857, 0.9505], ["O", 0.2153, 0.9741, 0.727], ["O", 0.7666, 0.3067, 0.7527], ["B", 0.1611, 0.5331, 0.8526], ["N", 0.1196, 0.1901, 0.447], ["B", 0.357, 0.7146, 0.8792], ["O", 0.6127, 0.1841, 0.4158], ["N", 0.6482, 0.3599, 0.642], ["Al", 0.7414, 0.5092, 0.9074], ["O", 0.2717, 0.1464, 0.6662], ["Al", 0.4215, 0.0517, 0.6696], ["O", 0.3336, 0.498, 0.5431], ["Al", 0.0759, 0.9317, 0.633], ["O", 0.6233, 0.8449, 0.9238], ["O", 0.1915, 0.6115, 0.8247], ["Al", 0.0793, 0.8993, 0.7669], ["B", 0.8446, 0.0101, 0.8874], ["N", 0.9666, 0.2599, 0.9557], ["Al", 0.3599, 0.4243, 0.4997], ["O", 0.3942, 0.3455, 0.8882], ["O", 0.4599, 0.4996, 0.9562], ["O", 0.342, 0.7492, 0.5396], ["O", 0.963, 0.8851, 0.6015], ["B", 0.4123, 0.3438, 0.8501], ["Al", 0.2163, 0.0909, 0.5739], ["O", 0.0183, 0.3893, 0.7207], ["O", 0.9664, 0.7998, 0.9581], ["O", 0.1463, 0.3194, 0.6611], ["O", 0.9221, 0.8709, 0.7778], ["B", 0.8994, 0.8899, 0.9432], ["Al", 0.3765, 0.6113, 0.5723], ["N", 0.6262, 0.6245, 0.4323], ["O", 0.6141, 0.0691, 0.8375], ["O", 0.0875, 0.616, 0.0038], ["Al", 0.4892, 0.8032, 0.5497], ["O", 0.6167, 0.6325, 0.8359], ["O", 0.1118, 0.7857, 0.7315], ["B", 0.4023, 0.6003, 0.9406], ["O", 0.346, 0.9081, 0.6661], ["B", 0.5872, 0.9789, 0.4918], ["B", 0.7936, 0.2038, 0.4865], ["Al", 0.8383, 0.2406, 0.8871], ["Al", 0.5702, 0.6065, 0.4821], ["N", 0.1039, 0.6115, 0.4324], ["O", 0.798, 0.6791, 0.8065], ["N", 0.11, 0.5607, 0.7623], ["Al", 0.5076, 0.1224, 0.7348], ["O", 0.1922, 0.2108, 0.604], ["N", 0.8289, 0.0318, 0.8471], ["N", 0.3987, 0.0839, 0.7746], ["O", 0.0033, 0.6136, 0.6074], ["N", 0.4467, 0.5136, 0.466], ["Al", 0.172, 0.1032, 0.7023], ["O", 0.889, 0.4374, 0.6619], ["Al", 0.0693, 0.2902, 0.8331], ["N", 0.3299, 0.613, 0.7727], ["N", 0.795, 0.1039, 0.913], ["B", 0.724, 0.1127, 0.8434], ["O", 0.6735, 0.5453, 0.7126], ["N", 0.3721, 0.1181, 0.5554], ["Al", 0.0246, 0.9146, 0.5497], ["B", 0.2529, 0.8453, 0.8323], ["O", 0.1813, 0.1696, 0.9266], ["O", 0.9, 0.184, 0.7036], ["N", 0.3098, 0.8069, 0.8629], ["O", 0.6884, 0.1113, 0.9814], ["B", 0.1406, 0.2704, 0.4796], ["N", 0.0449, 0.0427, 0.6716], ["O", 0.8854, 0.6793, 0.7237], ["B", 0.4408, 0.0386, 0.5396], ["O", 0.734, 0.5772, 0.9534], ["Al", 0.5249, 0.2544, 0.6468], ["O", 0.6985, 0.7997, 0.7351], ["O", 0.7113, 0.2876, 0.4898], ["Al", 0.5413, 0.828, 0.7172], ["B", 0.8591, 0.3637, 0.581], ["O", 0.1707, 0.5814, 0.8891], ["O", 0.2485, 0.3349, 0.4715], ["N", 0.2574, 0.7029, 0.6002], ["B", 0.5464, 0.7802, 0.9366], ["O", 0.0739, 0.2853, 0.5106], ["O", 0.1663, 0.1736, 0.8161], ["O", 0.7175, 0.0507, 0.587], ["O", 0.8537, 0.1928, 0.4521], ["O", 0.847, 0.3941, 0.9904], ["O", 0.5309, 0.2607, 0.9498], ["O", 0.5233, 0.0872, 0.6325], ["O", 0.1342, 0.8024, 0.5464], ["N", 0.6345, 0.2891, 0.5705], ["O", 0.5825, 0.7595, 0.6739], ["Al", 0.1212, 0.6661, 0.6325], ["Al", 0.6593, 0.6305, 0.5514], ["B", 0.2063, 0.2349, 0.6412], ["O", 0.7963, 0.5822, 0.8681], ["B", 0.8768, 0.3448, 0.9555], ["B", 0.1915, 0.098, 0.9567], ["O", 0.5149, 0.0009, 0.4609], ["O", 0.1385, 0.4211, 0.9328], ["O", 0.5166, 0.6575, 0.74], ["O", 0.7923, 0.6887, 0.5706], ["Al", 0.0835, 0.2846, 0.919], ["N", 0.0867, 0.0593, 0.5459], ["Al", 0.7612, 0.1768, 0.5654], ["N", 0.2771, 0.3611, 0.7713], ["O", 0.4571, 0.8853, 0.5959], ["O", 0.5221, 0.9879, 0.7096], ["B", 0.19, 0.5252, 0.9232]]}, "structure_after_r2scan": {"lattice_angstrom": [[11.361, 0.0, 0.0], [0.0, 11.361, 0.0], [0.0, 0.0, 34.481]], "sites_fractional": [["Ge", 0.9904, 0.0675, 0.4437], ["Ge", 0.2253, 0.2525, 0.4154], ["Ge", 0.0008, 0.5099, 0.4035], ["Ge", 0.1882, 0.7138, 0.405], ["Ge", 0.534, 0.0494, 0.4089], ["Ge", 0.8252, 0.2886, 0.4117], ["Ge", 0.4994, 0.5065, 0.4151], ["Ge", 0.712, 0.7116, 0.4043], ["Ge", 0.1305, 0.3813, 0.3672], ["Ge", 0.3628, 0.125, 0.3739], ["Ge", 0.0946, 0.8983, 0.3747], ["Ge", 0.3736, 0.6286, 0.3708], ["Ge", 0.6148, 0.3318, 0.3829], ["Ge", 0.9069, 0.1161, 0.3706], ["Ge", 0.6301, 0.8883, 0.3724], ["Ge", 0.8628, 0.6211, 0.364], ["Ge", 0.0068, 0.2512, 0.3278], ["Ge", 0.2415, 0.9933, 0.3315], ["Ge", 0.9994, 0.7533, 0.33], ["Ge", 0.2551, 0.5051, 0.3281], ["Ge", 0.4916, 0.2467, 0.3307], ["Ge", 0.7605, 0.0063, 0.3306], ["Ge", 0.5024, 0.7557, 0.331], ["Ge", 0.7307, 0.4799, 0.3311], ["Ge", 0.125, 0.125, 0.2883], ["Ge", 0.375, 0.375, 0.2883], ["Ge", 0.125, 0.625, 0.2883], ["Ge", 0.375, 0.875, 0.2883], ["Ge", 0.625, 0.125, 0.2883], ["Ge", 0.875, 0.375, 0.2883], ["Ge", 0.625, 0.625, 0.2883], ["Ge", 0.875, 0.875, 0.2883], ["Ge", 0.0, 0.0, 0.2471], ["Ge", 0.25, 0.25, 0.2471], ["Ge", 0.0, 0.5, 0.2471], ["Ge", 0.25, 0.75, 0.2471], ["Ge", 0.5, 0.0, 0.2471], ["Ge", 0.75, 0.25, 0.2471], ["Ge", 0.5, 0.5, 0.2471], ["Ge", 0.75, 0.75, 0.2471], ["Ge", 0.125, 0.375, 0.2059], ["Ge", 0.375, 0.125, 0.2059], ["Ge", 0.125, 0.875, 0.2059], ["Ge", 0.375, 0.625, 0.2059], ["Ge", 0.625, 0.375, 0.2059], ["Ge", 0.875, 0.125, 0.2059], ["Ge", 0.625, 0.875, 0.2059], ["Ge", 0.875, 0.625, 0.2059], ["Ge", 0.0, 0.25, 0.1647], ["Ge", 0.25, 0.0, 0.1647], ["Ge", 0.0, 0.75, 0.1647], ["Ge", 0.25, 0.5, 0.1647], ["Ge", 0.5, 0.25, 0.1647], ["Ge", 0.75, 0.0, 0.1647], ["Ge", 0.5, 0.75, 0.1647], ["Ge", 0.75, 0.5, 0.1647], ["Ge", 0.125, 0.125, 0.1236], ["Ge", 0.375, 0.375, 0.1236], ["Ge", 0.125, 0.625, 0.1236], ["Ge", 0.375, 0.875, 0.1236], ["Ge", 0.625, 0.125, 0.1236], ["Ge", 0.875, 0.375, 0.1236], ["Ge", 0.625, 0.625, 0.1236], ["Ge", 0.875, 0.875, 0.1236], ["Ge", 0.005, 0.998, 0.0839], ["Ge", 0.2554, 0.2511, 0.0787], ["Ge", 0.9993, 0.4994, 0.08], ["Ge", 0.2443, 0.7509, 0.0845], ["Ge", 0.5018, 0.9994, 0.0836], ["Ge", 0.7478, 0.2569, 0.0823], ["Ge", 0.4964, 0.4977, 0.0806], ["Ge", 0.7444, 0.7507, 0.0834], ["Ge", 0.1271, 0.3759, 0.0364], ["Ge", 0.3894, 0.1182, 0.038], ["Ge", 0.1305, 0.879, 0.0413], ["Ge", 0.3613, 0.6247, 0.0434], ["Ge", 0.6243, 0.3787, 0.0371], ["Ge", 0.8813, 0.1274, 0.0466], ["Ge", 0.6081, 0.8614, 0.0419], ["Ge", 0.8668, 0.6333, 0.0419], ["Ge", 0.0174, 0.2217, 0.001], ["Ge", 0.2996, 0.9515, 0.0042], ["Ge", 0.0038, 0.7479, 0.0026], ["Ge", 0.2192, 0.5395, 0.997], ["Ge", 0.5514, 0.2124, 0.9951], ["Ge", 0.7532, 0.9905, 0.0134], ["Ge", 0.4397, 0.7785, 0.0032], ["Ge", 0.7475, 0.5138, 0.9974], ["B", 0.7535, 0.0578, 0.9482], ["B", 0.6621, 0.3523, 0.6004], ["O", 0.389, 0.2304, 0.8262], ["O", 0.6719, 0.8348, 0.6051], ["N", 0.9913, 0.265, 0.7817], ["N", 0.5073, 0.9429, 0.524], ["N", 0.7323, 0.6149, 0.6456], ["N", 0.4085, 0.6181, 0.8922], ["N", 0.1888, 0.878, 0.7981], ["O", 0.5006, 0.4364, 0.7478], ["Al", 0.3749, 0.4491, 0.7765], ["O", 0.7698, 0.094, 0.7693], ["O", 0.0818, 0.5673, 0.675], ["Al", 0.7219, 0.4585, 0.6651], ["Al", 0.9793, 0.1711, 0.5365], ["B", 0.7927, 0.9812, 0.512], ["O", 0.73, 0.2249, 0.8466], ["O", 0.9149, 0.4047, 0.4304], ["Al", 0.1037, 0.3796, 0.7558], ["B", 0.7037, 0.1914, 0.7628], ["O", 0.8887, 0.9083, 0.9027], ["B", 0.2209, 0.7427, 0.5568], ["Al", 0.3045, 0.929, 0.7636], ["Al", 0.6054, 0.3453, 0.5195], ["O", 0.1293, 0.1142, 0.9906], ["Al", 0.6076, 0.7019, 0.6254], ["Al", 0.2234, 0.8265, 0.6991], ["O", 0.2625, 0.9963, 0.9564], ["Al", 0.8933, 0.2772, 0.7393], ["Al", 0.4421, 0.2426, 0.566], ["O", 0.5783, 0.7106, 0.5143], ["O", 0.0079, 0.0388, 0.7759], ["O", 0.1433, 0.1675, 0.743], ["B", 0.3806, 0.6766, 0.7494], ["Al", 0.8431, 0.5705, 0.6093], ["Al", 0.8035, 0.7419, 0.7631], ["N", 0.4524, 0.7135, 0.9547], ["O", 0.1263, 0.7942, 0.6558], ["B", 0.7248, 0.6122, 0.833], ["N", 0.5196, 0.6416, 0.5834], ["O", 0.4557, 0.1842, 0.6914], ["N", 0.3612, 0.7961, 0.7355], ["Al", 0.5805, 0.9644, 0.6034], ["Al", 0.0235, 0.6361, 0.7196], ["B", 0.0664, 0.1528, 0.7774], ["O", 0.5801, 0.1782, 0.7677], ["O", 0.4219, 0.4363, 0.828], ["Al", 0.3064, 0.8444, 0.6155], ["Al", 0.5078, 0.5362, 0.859], ["O", 0.1207, 0.4075, 0.8416], ["N", 0.8888, 0.2499, 0.5732], ["N", 0.8198, 0.1115, 0.5162], ["Al", 0.0209, 0.4166, 0.6689], ["Al", 0.8634, 0.0025, 0.7954], ["B", 0.1876, 0.5893, 0.7821], ["B", 0.9428, 0.0978, 0.6818], ["O", 0.1945, 0.9489, 0.6028], ["B", 0.551, 0.5307, 0.7326], ["O", 0.4054, 0.2866, 0.6117], ["O", 0.6934, 0.9642, 0.4871], ["O", 0.5879, 0.4432, 0.8919], ["N", 0.8104, 0.957, 0.9654], ["Al", 0.4929, 0.1258, 0.8093], ["Al", 0.4809, 0.3749, 0.9226], ["O", 0.8065, 0.3619, 0.9189], ["O", 0.6346, 0.4971, 0.5149], ["O", 0.4523, 0.3094, 0.5177], ["N", 0.8555, 0.8911, 0.5301], ["Al", 0.8067, 0.827, 0.5767], ["Al", 0.2742, 0.1967, 0.7851], ["N", 0.76, 0.4387, 0.5853], ["O", 0.9772, 0.2481, 0.8748], ["Al", 0.714, 0.6774, 0.695], ["N", 0.2623, 0.5676, 0.9469], ["O", 0.2049, 0.9639, 0.7236], ["O", 0.7448, 0.2936, 0.7487], ["B", 0.1423, 0.5218, 0.8493], ["N", 0.1084, 0.1834, 0.4441], ["B", 0.3468, 0.7071, 0.8765], ["O", 0.623, 0.1789, 0.4076], ["N", 0.6331, 0.3445, 0.6401], ["Al", 0.7271, 0.4989, 0.9062], ["O", 0.2518, 0.1344, 0.6629], ["Al", 0.4042, 0.0375, 0.6683], ["O", 0.3208, 0.4901, 0.5399], ["Al", 0.0619, 0.9181, 0.6308], ["O", 0.6106, 0.8329, 0.917], ["O", 0.1616, 0.6041, 0.8209], ["Al", 0.0572, 0.8845, 0.7662], ["B", 0.8278, 0.0012, 0.8858], ["N", 0.9561, 0.2513, 0.9537], ["Al", 0.3505, 0.4142, 0.4977], ["O", 0.3808, 0.3343, 0.8867], ["O", 0.4526, 0.4929, 0.9531], ["O", 0.3326, 0.7368, 0.5374], ["O", 0.9518, 0.8696, 0.5984], ["B", 0.3945, 0.3323, 0.8485], ["Al", 0.202, 0.0763, 0.5709], ["O", 0.9958, 0.3736, 0.7173], ["O", 0.9601, 0.7991, 0.9563], ["O", 0.1277, 0.309, 0.6565], ["O", 0.9007, 0.8585, 0.776], ["B", 0.8873, 0.8853, 0.9418], ["Al", 0.3641, 0.5997, 0.5708], ["N", 0.6175, 0.6178, 0.4308], ["O", 0.5976, 0.0633, 0.8373], ["O", 0.082, 0.616, 0.9947], ["Al", 0.4816, 0.7888, 0.5479], ["O", 0.6034, 0.6104, 0.83], ["O", 0.093, 0.7757, 0.7293], ["B", 0.3947, 0.5935, 0.9374], ["O", 0.3307, 0.8944, 0.6632], ["B", 0.5745, 0.9694, 0.4887], ["B", 0.7814, 0.1912, 0.4858], ["Al", 0.8229, 0.2326, 0.8867], ["Al", 0.5615, 0.5946, 0.4811], ["N", 0.1018, 0.609, 0.4271], ["O", 0.7883, 0.6559, 0.8029], ["N", 0.0974, 0.5456, 0.7573], ["Al", 0.4884, 0.108, 0.7336], ["O", 0.1751, 0.197, 0.6003], ["N", 0.8112, 0.0217, 0.8452], ["N", 0.3803, 0.0701, 0.7733], ["O", 0.9909, 0.6004, 0.6049], ["N", 0.4387, 0.5011, 0.4632], ["Al", 0.1543, 0.0904, 0.6997], ["O", 0.8742, 0.4348, 0.6551], ["Al", 0.0493, 0.2781, 0.8307], ["N", 0.3099, 0.5989, 0.7704], ["N", 0.7776, 0.0954, 0.9111], ["B", 0.7085, 0.1054, 0.8428], ["O", 0.6536, 0.5308, 0.7103], ["N", 0.3576, 0.1025, 0.5519], ["Al", 0.0119, 0.9, 0.5471], ["B", 0.2338, 0.8343, 0.8305], ["O", 0.1672, 0.1513, 0.9224], ["O", 0.8794, 0.1703, 0.6998], ["N", 0.2968, 0.7985, 0.8602], ["O", 0.6789, 0.107, 0.9806], ["B", 0.1285, 0.2607, 0.4774], ["N", 0.0277, 0.0294, 0.6687], ["O", 0.8673, 0.6678, 0.7209], ["B", 0.4258, 0.0219, 0.5362], ["O", 0.7191, 0.5688, 0.9515], ["Al", 0.5077, 0.2402, 0.6456], ["O", 0.6787, 0.7845, 0.7337], ["O", 0.6942, 0.2703, 0.4867], ["Al", 0.5235, 0.8142, 0.7155], ["B", 0.8405, 0.3536, 0.5781], ["O", 0.1589, 0.5663, 0.8858], ["O", 0.2373, 0.3258, 0.4687], ["N", 0.2435, 0.6915, 0.5975], ["B", 0.5357, 0.7721, 0.9328], ["O", 0.0616, 0.2739, 0.5083], ["O", 0.1464, 0.1615, 0.8132], ["O", 0.6992, 0.039, 0.5847], ["O", 0.8519, 0.1901, 0.4529], ["O", 0.8489, 0.3962, 0.9879], ["O", 0.519, 0.2516, 0.9487], ["O", 0.508, 0.0726, 0.6316], ["O", 0.1238, 0.7899, 0.5422], ["N", 0.6185, 0.2739, 0.5682], ["O", 0.5663, 0.7497, 0.6716], ["Al", 0.1077, 0.6538, 0.6302], ["Al", 0.65, 0.6079, 0.5514], ["B", 0.1878, 0.2215, 0.6378], ["O", 0.78, 0.568, 0.8657], ["B", 0.8696, 0.3399, 0.9538], ["B", 0.1843, 0.0898, 0.9548], ["O", 0.5076, 0.0041, 0.4572], ["O", 0.1345, 0.4026, 0.9284], ["O", 0.4965, 0.6426, 0.737], ["O", 0.7826, 0.6697, 0.5693], ["Al", 0.0715, 0.2682, 0.9166], ["N", 0.0728, 0.0459, 0.5417], ["Al", 0.746, 0.1639, 0.5639], ["N", 0.2576, 0.3469, 0.7686], ["O", 0.4461, 0.8735, 0.593], ["O", 0.5035, 0.9735, 0.7084], ["B", 0.1823, 0.5076, 0.9196]]}, "definitions": "The barrier for holes is the channel's valence edge less the insulator's, and that for electrons is the insulator's conduction edge less the channel's. By our own rule, the glass's valence edge passes over one filled level for every 20 anions, which in oxides usually puts it 0.2 to 0.7 eV under the highest, and with nitrogen can put it further. Its conduction edge passes over up to as many empty levels that are spread over fewer than ten atoms.", "notes_on_the_results": {"why_null": "Most of this design's stacks have no gap, so charge can cross their interfaces and pin the line-up. The mean barriers are left null, as are those of each stack with no gap."}, "run_times": ["r²SCAN and HSE06 on the channel's crystal in our DFT code (8 atoms): 44 s on 16 vCPUs (Intel Xeon).", "melt, quench and vibrations of the glass with PET-MAD, 6 runs (138 atoms): 2,844 to 3,070 s each on 4 vCPUs (AMD EPYC).", "r²SCAN relaxation of the glass in our DFT code, 6 runs (138 atoms): 166 to 634 s each on 16 vCPUs (AMD EPYC, Intel Xeon).", "levels of the glass in our DFT code, once with HSE06 and twice with dielectric-dependent PBE0, 6 runs (138 atoms): 172 to 246 s each on 16 vCPUs (AMD EPYC, Intel Xeon).", "melt and quench of the insulator on the channel with PET-MAD, 10 runs (268 atoms): 653 to 1,098 s each on 16 vCPUs (Intel Xeon).", "r²SCAN relaxation of the stack in our DFT code, 10 runs (268 atoms): 313 to 1,030 s each on 16 vCPUs (AMD EPYC, Intel Xeon)."]}